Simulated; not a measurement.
{"series": "O₂ molecules in amorphous In–Ga–Zn oxide (In:Ga:Zn = 5:1:6)", "what_changes": "the site", "about": "These values are gathered from the members' own records, and the series may have further members that aren't given here. A pair of members is compared in the methods that have both. The methods disagree on it if two put it in opposite orders, each by more than any stated margin, and it's otherwise too close to tell if one is within that margin. Signs are counted likewise. A percentage is null where the mean size is within the margin. Agreement between methods doesn't show that they're right.", "quantities": [{"quantity": "the level (0/−2) from the conduction edge, in eV", "methods_and_checks": ["Plane-wave PAW DFT in our DFT code, in periodic amorphous cells of about 72 metal atoms that a learned potential quenched and r²SCAN relaxed. r²SCAN found the structures, and the hybrids are single points there. DD-PBE0 has 1/ε∞ of exact exchange, and HISS is a double range-separated hybrid. Each site is an O that was chosen beside its cell's widest void. \"HSE06, relaxed\" is no single point, but has each structure converged again in HSE06. At each charge DFT relaxed starting structures about the site. Where a first round of those gave a form of the wanted sort, with an even number of electrons, a learned potential proposed more. The lowest form of that sort was taken, which needn't be the lowest in the cell. Where hops were searched, it then settled, step by step, into any lower minimum that it reaches with its charge kept, either over less than 0.2 eV or, if that minimum is no hop away, by a way no higher than its lowest hop. The film wasn't annealed about it. The two added O stay bonded: as a molecule at 0, a superoxide at −1 and a peroxide at −2. Unlike other even forms, the molecule was relaxed with spin, as a triplet, and has to keep at least 1.4 of its spin of 2 on its own atoms. Two separate added O may lie lower, and so may the charge −4, as two oxide ions. The first starts lay within about 3.5 Å of the chosen O, and were followed wherever they relaxed to. No dispersion correction was added, which would lower a molecule's energy in the film. Its turning and rattling are treated as harmonic vibrations, which is crude in a wide void. A formation energy has the Fermi level at the same method's conduction edge, counts O from ½O₂ at rest, and has Kumagai and Oba's correction for a charge's images. A level (q/q′) is the Fermi level at which those charges' lowest forms tie. Unless they say otherwise, levels are counted from the same method's conduction edge in the perfect cell, with its atoms at rest, so a positive one is in the band. The valence edge is that cell's highest filled level, and a level under it means that the holes would rather be in the band. Two charges' forms may lie at different places, and what is calculated from both then includes the energy of that move. A site that has no such form, as one that traps nothing, has no value. At 30 sites of ten such defects in three compositions, r²SCAN's search was repeated with up to twice the starts and other random shakes. Of their 55 forms, 51 kept their energy within 0.05 eV. The other four differed by 0.3 to 0.5 eV (20 to 35% of r²SCAN's mean gap), two each way, so a search can miss a lower form. In cells four times as large, relaxed again in r²SCAN at the lower cutoff and with no new search, 55 formation energies moved by 0.13 eV, and 39 levels by 0.12 (root mean squares; both about 9% of that gap). Those of charged added O, of two holes and of two trapped electrons moved by up to 0.5. At the same structures, 16 r²SCAN levels differed in VASP by 0.04 eV, and 47 formation energies by 0.08 (root mean squares; 3 and 6% of that gap). From each method's conduction edge, 27 two-electron levels of added O, and of N, F or Cl in an O's place, lay on average 0.60 eV higher in r²SCAN than in the RPA with G₀W₀'s edge, and 0.42 higher in HSE06 (20 and 14% of G₀W₀'s gap). DD-PBE0's and HISS's differed from the RPA's by 2 and 4% of it (root mean squares). No energy or level of this defect in an amorphous film was compared with a measurement, so those and their trends with composition are unchecked. We found no sound measured energy of a peroxide of In, Ga or Zn. In crystals, the enthalpies of making Li₂O₂, SrO₂ and BaO₂ from their metals' oxides and O₂ were compared with measured ones, at 298 K and with r²SCAN's harmonic modes. HSE06's were too high by 0.29 eV for each added O (a root mean square; 49% of their size), which misses our bar of 0.2 eV, DD-PBE0's by 49%, HISS's by 41% and r²SCAN's by 27%. HSE06's changes between metals were off by 17% of the measured changes, within our bar of 50%. HSE06's gap of amorphous InGaZnO₄ is 21% under measured ones, and DD-PBE0's and HISS's are 8 to 9% over."], "members": [{"member": "cell 1, site 138", "note": "Its charges' forms lie 4.7 Å apart.", "r²SCAN": -0.27, "HSE06": -0.5, "DD-PBE0": -0.83, "HISS": -1.02}, {"member": "cell 2, site 90", "r²SCAN": -0.28, "HSE06": -0.54, "DD-PBE0": -0.87, "HISS": -1.04, "HSE06, relaxed": -0.55}, {"member": "cell 3, site 86", "note": "One of its forms is shallow in r²SCAN.", "r²SCAN": -0.15, "HSE06": -0.36, "DD-PBE0": -0.69, "HISS": -0.74, "HSE06, relaxed": -0.38}, {"member": "cell 4, site 74", "r²SCAN": -0.34, "HSE06": -0.57, "DD-PBE0": -0.9, "HISS": -1.02}, {"member": "cell 5, site 151", "note": "One of its forms is shallow in r²SCAN.", "r²SCAN": 0.0, "HSE06": -0.2, "DD-PBE0": -0.53, "HISS": -0.66, "HSE06, relaxed": -0.24}, {"member": "cell 6, site 85", "note": "Its charges' forms lie 6.2 Å apart. One of its forms is shallow in r²SCAN.", "r²SCAN": -0.22, "HSE06": -0.43, "DD-PBE0": -0.76, "HISS": -0.9}, {"member": "cell 7, site 109", "r²SCAN": -0.42, "HSE06": -0.74, "DD-PBE0": -1.08, "HISS": -1.36}], "agreement": {"margin": 0.05, "all methods": {"on_each_member's_sign": {"agree": 6, "disagree": 0, "too_close_to_tell": 1}, "on_each_pair's_order": {"agree": 17, "disagree": 0, "too_close_to_tell": 4}}, "HSE06 against r²SCAN": {"on_each_member's_sign": {"agree": 6, "disagree": 0, "too_close_to_tell": 1}, "on_each_pair's_order": {"agree": 18, "disagree": 0, "too_close_to_tell": 3}, "mean_difference": -0.237, "mean_absolute_difference_as_percent_of_the_mean_size": 98.8, "mean_absolute_difference_in_changes_between_members_as_percent_of_their_mean_size": 28.2}, "DD-PBE0 against r²SCAN": {"on_each_member's_sign": {"agree": 6, "disagree": 0, "too_close_to_tell": 1}, "on_each_pair's_order": {"agree": 18, "disagree": 0, "too_close_to_tell": 3}, "mean_difference": -0.569, "mean_absolute_difference_as_percent_of_the_mean_size": 236.9, "mean_absolute_difference_in_changes_between_members_as_percent_of_their_mean_size": 30.0}, "HISS against r²SCAN": {"on_each_member's_sign": {"agree": 6, "disagree": 0, "too_close_to_tell": 1}, "on_each_pair's_order": {"agree": 17, "disagree": 0, "too_close_to_tell": 4}, "mean_difference": -0.723, "mean_absolute_difference_as_percent_of_the_mean_size": 301.2, "mean_absolute_difference_in_changes_between_members_as_percent_of_their_mean_size": 77.6}, "HSE06, relaxed against r²SCAN": {"on_each_member's_sign": {"agree": 2, "disagree": 0, "too_close_to_tell": 1}, "on_each_pair's_order": {"agree": 3, "disagree": 0}, "mean_difference": -0.247, "mean_absolute_difference_as_percent_of_the_mean_size": 172.1, "mean_absolute_difference_in_changes_between_members_as_percent_of_their_mean_size": 14.3}}}, {"quantity": "the level (0/−1) from the conduction edge, in eV", "methods_and_checks": ["Plane-wave PAW DFT in our DFT code, in periodic amorphous cells of about 72 metal atoms that a learned potential quenched and r²SCAN relaxed. r²SCAN found the structures, and the hybrids are single points there. DD-PBE0 has 1/ε∞ of exact exchange, and HISS is a double range-separated hybrid. Each site is an O that was chosen beside its cell's widest void. \"HSE06, relaxed\" is no single point, but has each structure converged again in HSE06. At each charge DFT relaxed starting structures about the site. Where a first round of those gave a form of the wanted sort, with an even number of electrons, a learned potential proposed more. The lowest form of that sort was taken, which needn't be the lowest in the cell. Where hops were searched, it then settled, step by step, into any lower minimum that it reaches with its charge kept, either over less than 0.2 eV or, if that minimum is no hop away, by a way no higher than its lowest hop. The film wasn't annealed about it. The two added O stay bonded: as a molecule at 0, a superoxide at −1 and a peroxide at −2. Unlike other even forms, the molecule was relaxed with spin, as a triplet, and has to keep at least 1.4 of its spin of 2 on its own atoms. Two separate added O may lie lower, and so may the charge −4, as two oxide ions. The first starts lay within about 3.5 Å of the chosen O, and were followed wherever they relaxed to. No dispersion correction was added, which would lower a molecule's energy in the film. Its turning and rattling are treated as harmonic vibrations, which is crude in a wide void. A formation energy has the Fermi level at the same method's conduction edge, counts O from ½O₂ at rest, and has Kumagai and Oba's correction for a charge's images. A level (q/q′) is the Fermi level at which those charges' lowest forms tie. Unless they say otherwise, levels are counted from the same method's conduction edge in the perfect cell, with its atoms at rest, so a positive one is in the band. The valence edge is that cell's highest filled level, and a level under it means that the holes would rather be in the band. Two charges' forms may lie at different places, and what is calculated from both then includes the energy of that move. A site that has no such form, as one that traps nothing, has no value. At 30 sites of ten such defects in three compositions, r²SCAN's search was repeated with up to twice the starts and other random shakes. Of their 55 forms, 51 kept their energy within 0.05 eV. The other four differed by 0.3 to 0.5 eV (20 to 35% of r²SCAN's mean gap), two each way, so a search can miss a lower form. In cells four times as large, relaxed again in r²SCAN at the lower cutoff and with no new search, 55 formation energies moved by 0.13 eV, and 39 levels by 0.12 (root mean squares; both about 9% of that gap). Those of charged added O, of two holes and of two trapped electrons moved by up to 0.5. At the same structures, 16 r²SCAN levels differed in VASP by 0.04 eV, and 47 formation energies by 0.08 (root mean squares; 3 and 6% of that gap). From each method's conduction edge, 27 two-electron levels of added O, and of N, F or Cl in an O's place, lay on average 0.60 eV higher in r²SCAN than in the RPA with G₀W₀'s edge, and 0.42 higher in HSE06 (20 and 14% of G₀W₀'s gap). DD-PBE0's and HISS's differed from the RPA's by 2 and 4% of it (root mean squares). No energy or level of this defect in an amorphous film was compared with a measurement, so those and their trends with composition are unchecked. We found no sound measured energy of a peroxide of In, Ga or Zn. In crystals, the enthalpies of making Li₂O₂, SrO₂ and BaO₂ from their metals' oxides and O₂ were compared with measured ones, at 298 K and with r²SCAN's harmonic modes. HSE06's were too high by 0.29 eV for each added O (a root mean square; 49% of their size), which misses our bar of 0.2 eV, DD-PBE0's by 49%, HISS's by 41% and r²SCAN's by 27%. HSE06's changes between metals were off by 17% of the measured changes, within our bar of 50%. HSE06's gap of amorphous InGaZnO₄ is 21% under measured ones, and DD-PBE0's and HISS's are 8 to 9% over."], "members": [{"member": "cell 1, site 138", "r²SCAN": -0.48, "HSE06": -0.73, "DD-PBE0": -1.05, "HISS": -1.12, "HSE06, relaxed": -0.75}, {"member": "cell 2, site 90", "r²SCAN": -0.43, "HSE06": -0.69, "DD-PBE0": -1.02, "HISS": -1.09, "HSE06, relaxed": -0.69}, {"member": "cell 3, site 86", "r²SCAN": -0.33, "HSE06": -0.65, "DD-PBE0": -0.98, "HISS": -1.13, "HSE06, relaxed": -0.65}, {"member": "cell 4, site 74", "r²SCAN": -0.34, "HSE06": -0.75, "DD-PBE0": -1.09, "HISS": -1.32, "HSE06, relaxed": -0.74}, {"member": "cell 5, site 151", "r²SCAN": -0.41, "HSE06": -0.68, "DD-PBE0": -1.02, "HISS": -1.22, "HSE06, relaxed": -0.7}, {"member": "cell 6, site 85", "note": "Its charges' forms lie 6.2 Å apart.", "r²SCAN": -0.41, "HSE06": -0.66, "DD-PBE0": -0.99, "HISS": -1.23, "HSE06, relaxed": -0.69}, {"member": "cell 7, site 109", "r²SCAN": -0.4, "HSE06": -0.66, "DD-PBE0": -0.99, "HISS": -1.37}], "agreement": {"margin": 0.05, "all methods": {"on_each_member's_sign": {"agree": 7, "disagree": 0}, "on_each_pair's_order": {"agree": 0, "disagree": 8, "too_close_to_tell": 13}}, "HSE06 against r²SCAN": {"on_each_member's_sign": {"agree": 7, "disagree": 0}, "on_each_pair's_order": {"agree": 3, "disagree": 4, "too_close_to_tell": 14}, "mean_difference": -0.289, "mean_absolute_difference_as_percent_of_the_mean_size": 72.1, "mean_absolute_difference_in_changes_between_members_as_percent_of_their_mean_size": 98.4}, "DD-PBE0 against r²SCAN": {"on_each_member's_sign": {"agree": 7, "disagree": 0}, "on_each_pair's_order": {"agree": 3, "disagree": 4, "too_close_to_tell": 14}, "mean_difference": -0.62, "mean_absolute_difference_as_percent_of_the_mean_size": 155.0, "mean_absolute_difference_in_changes_between_members_as_percent_of_their_mean_size": 109.4}, "HISS against r²SCAN": {"on_each_member's_sign": {"agree": 7, "disagree": 0}, "on_each_pair's_order": {"agree": 3, "disagree": 7, "too_close_to_tell": 11}, "mean_difference": -0.811, "mean_absolute_difference_as_percent_of_the_mean_size": 202.9, "mean_absolute_difference_in_changes_between_members_as_percent_of_their_mean_size": 259.4}, "HSE06, relaxed against r²SCAN": {"on_each_member's_sign": {"agree": 6, "disagree": 0}, "on_each_pair's_order": {"agree": 2, "disagree": 0, "too_close_to_tell": 13}, "mean_difference": -0.303, "mean_absolute_difference_as_percent_of_the_mean_size": 75.8, "mean_absolute_difference_in_changes_between_members_as_percent_of_their_mean_size": 84.3}}}, {"quantity": "the level (−1/−2) from the conduction edge, in eV", "methods_and_checks": ["Plane-wave PAW DFT in our DFT code, in periodic amorphous cells of about 72 metal atoms that a learned potential quenched and r²SCAN relaxed. r²SCAN found the structures, and the hybrids are single points there. DD-PBE0 has 1/ε∞ of exact exchange, and HISS is a double range-separated hybrid. Each site is an O that was chosen beside its cell's widest void. \"HSE06, relaxed\" is no single point, but has each structure converged again in HSE06. At each charge DFT relaxed starting structures about the site. Where a first round of those gave a form of the wanted sort, with an even number of electrons, a learned potential proposed more. The lowest form of that sort was taken, which needn't be the lowest in the cell. Where hops were searched, it then settled, step by step, into any lower minimum that it reaches with its charge kept, either over less than 0.2 eV or, if that minimum is no hop away, by a way no higher than its lowest hop. The film wasn't annealed about it. The two added O stay bonded: as a molecule at 0, a superoxide at −1 and a peroxide at −2. Unlike other even forms, the molecule was relaxed with spin, as a triplet, and has to keep at least 1.4 of its spin of 2 on its own atoms. Two separate added O may lie lower, and so may the charge −4, as two oxide ions. The first starts lay within about 3.5 Å of the chosen O, and were followed wherever they relaxed to. No dispersion correction was added, which would lower a molecule's energy in the film. Its turning and rattling are treated as harmonic vibrations, which is crude in a wide void. A formation energy has the Fermi level at the same method's conduction edge, counts O from ½O₂ at rest, and has Kumagai and Oba's correction for a charge's images. A level (q/q′) is the Fermi level at which those charges' lowest forms tie. Unless they say otherwise, levels are counted from the same method's conduction edge in the perfect cell, with its atoms at rest, so a positive one is in the band. The valence edge is that cell's highest filled level, and a level under it means that the holes would rather be in the band. Two charges' forms may lie at different places, and what is calculated from both then includes the energy of that move. A site that has no such form, as one that traps nothing, has no value. At 30 sites of ten such defects in three compositions, r²SCAN's search was repeated with up to twice the starts and other random shakes. Of their 55 forms, 51 kept their energy within 0.05 eV. The other four differed by 0.3 to 0.5 eV (20 to 35% of r²SCAN's mean gap), two each way, so a search can miss a lower form. In cells four times as large, relaxed again in r²SCAN at the lower cutoff and with no new search, 55 formation energies moved by 0.13 eV, and 39 levels by 0.12 (root mean squares; both about 9% of that gap). Those of charged added O, of two holes and of two trapped electrons moved by up to 0.5. At the same structures, 16 r²SCAN levels differed in VASP by 0.04 eV, and 47 formation energies by 0.08 (root mean squares; 3 and 6% of that gap). From each method's conduction edge, 27 two-electron levels of added O, and of N, F or Cl in an O's place, lay on average 0.60 eV higher in r²SCAN than in the RPA with G₀W₀'s edge, and 0.42 higher in HSE06 (20 and 14% of G₀W₀'s gap). DD-PBE0's and HISS's differed from the RPA's by 2 and 4% of it (root mean squares). No energy or level of this defect in an amorphous film was compared with a measurement, so those and their trends with composition are unchecked. We found no sound measured energy of a peroxide of In, Ga or Zn. In crystals, the enthalpies of making Li₂O₂, SrO₂ and BaO₂ from their metals' oxides and O₂ were compared with measured ones, at 298 K and with r²SCAN's harmonic modes. HSE06's were too high by 0.29 eV for each added O (a root mean square; 49% of their size), which misses our bar of 0.2 eV, DD-PBE0's by 49%, HISS's by 41% and r²SCAN's by 27%. HSE06's changes between metals were off by 17% of the measured changes, within our bar of 50%. HSE06's gap of amorphous InGaZnO₄ is 21% under measured ones, and DD-PBE0's and HISS's are 8 to 9% over."], "members": [{"member": "cell 1, site 138", "note": "Its charges' forms lie 4.6 Å apart.", "r²SCAN": -0.06, "HSE06": -0.27, "DD-PBE0": -0.61, "HISS": -0.91}, {"member": "cell 2, site 90", "r²SCAN": -0.14, "HSE06": -0.39, "DD-PBE0": -0.72, "HISS": -0.98, "HSE06, relaxed": -0.41}, {"member": "cell 3, site 86", "note": "One of its forms is shallow in r²SCAN.", "r²SCAN": 0.03, "HSE06": -0.08, "DD-PBE0": -0.4, "HISS": -0.35, "HSE06, relaxed": -0.11}, {"member": "cell 4, site 74", "r²SCAN": -0.34, "HSE06": -0.39, "DD-PBE0": -0.72, "HISS": -0.71}, {"member": "cell 5, site 151", "note": "One of its forms is shallow in r²SCAN.", "r²SCAN": 0.4, "HSE06": 0.28, "DD-PBE0": -0.04, "HISS": -0.09, "HSE06, relaxed": 0.23}, {"member": "cell 6, site 85", "note": "One of its forms is shallow in r²SCAN.", "r²SCAN": -0.03, "HSE06": -0.19, "DD-PBE0": -0.52, "HISS": -0.57}, {"member": "cell 7, site 109", "r²SCAN": -0.45, "HSE06": -0.83, "DD-PBE0": -1.16, "HISS": -1.34, "HSE06, relaxed": -0.8}], "agreement": {"margin": 0.05, "all methods": {"on_each_member's_sign": {"agree": 4, "disagree": 1, "too_close_to_tell": 2}, "on_each_pair's_order": {"agree": 18, "disagree": 2, "too_close_to_tell": 1}}, "HSE06 against r²SCAN": {"on_each_member's_sign": {"agree": 5, "disagree": 0, "too_close_to_tell": 2}, "on_each_pair's_order": {"agree": 19, "disagree": 0, "too_close_to_tell": 2}, "mean_difference": -0.183, "mean_absolute_difference_as_percent_of_the_mean_size": 88.3, "mean_absolute_difference_in_changes_between_members_as_percent_of_their_mean_size": 40.0}, "DD-PBE0 against r²SCAN": {"on_each_member's_sign": {"agree": 4, "disagree": 0, "too_close_to_tell": 3}, "on_each_pair's_order": {"agree": 19, "disagree": 0, "too_close_to_tell": 2}, "mean_difference": -0.511, "mean_absolute_difference_as_percent_of_the_mean_size": 246.9, "mean_absolute_difference_in_changes_between_members_as_percent_of_their_mean_size": 41.2}, "HISS against r²SCAN": {"on_each_member's_sign": {"agree": 4, "disagree": 1, "too_close_to_tell": 2}, "on_each_pair's_order": {"agree": 18, "disagree": 2, "too_close_to_tell": 1}, "mean_difference": -0.623, "mean_absolute_difference_as_percent_of_the_mean_size": 300.7, "mean_absolute_difference_in_changes_between_members_as_percent_of_their_mean_size": 83.8}, "HSE06, relaxed against r²SCAN": {"on_each_member's_sign": {"agree": 3, "disagree": 0, "too_close_to_tell": 1}, "on_each_pair's_order": {"agree": 6, "disagree": 0}, "mean_difference": -0.233, "mean_absolute_difference_as_percent_of_the_mean_size": 91.2, "mean_absolute_difference_in_changes_between_members_as_percent_of_their_mean_size": 26.8}}}, {"quantity": "the correlation energy U, which is the second electron's level less the first's, in eV", "methods_and_checks": ["Plane-wave PAW DFT in our DFT code, in periodic amorphous cells of about 72 metal atoms that a learned potential quenched and r²SCAN relaxed. r²SCAN found the structures, and the hybrids are single points there. DD-PBE0 has 1/ε∞ of exact exchange, and HISS is a double range-separated hybrid. Each site is an O that was chosen beside its cell's widest void. \"HSE06, relaxed\" is no single point, but has each structure converged again in HSE06. At each charge DFT relaxed starting structures about the site. Where a first round of those gave a form of the wanted sort, with an even number of electrons, a learned potential proposed more. The lowest form of that sort was taken, which needn't be the lowest in the cell. Where hops were searched, it then settled, step by step, into any lower minimum that it reaches with its charge kept, either over less than 0.2 eV or, if that minimum is no hop away, by a way no higher than its lowest hop. The film wasn't annealed about it. The two added O stay bonded: as a molecule at 0, a superoxide at −1 and a peroxide at −2. Unlike other even forms, the molecule was relaxed with spin, as a triplet, and has to keep at least 1.4 of its spin of 2 on its own atoms. Two separate added O may lie lower, and so may the charge −4, as two oxide ions. The first starts lay within about 3.5 Å of the chosen O, and were followed wherever they relaxed to. No dispersion correction was added, which would lower a molecule's energy in the film. Its turning and rattling are treated as harmonic vibrations, which is crude in a wide void. A formation energy has the Fermi level at the same method's conduction edge, counts O from ½O₂ at rest, and has Kumagai and Oba's correction for a charge's images. A level (q/q′) is the Fermi level at which those charges' lowest forms tie. Unless they say otherwise, levels are counted from the same method's conduction edge in the perfect cell, with its atoms at rest, so a positive one is in the band. The valence edge is that cell's highest filled level, and a level under it means that the holes would rather be in the band. Two charges' forms may lie at different places, and what is calculated from both then includes the energy of that move. A site that has no such form, as one that traps nothing, has no value. At 30 sites of ten such defects in three compositions, r²SCAN's search was repeated with up to twice the starts and other random shakes. Of their 55 forms, 51 kept their energy within 0.05 eV. The other four differed by 0.3 to 0.5 eV (20 to 35% of r²SCAN's mean gap), two each way, so a search can miss a lower form. In cells four times as large, relaxed again in r²SCAN at the lower cutoff and with no new search, 55 formation energies moved by 0.13 eV, and 39 levels by 0.12 (root mean squares; both about 9% of that gap). Those of charged added O, of two holes and of two trapped electrons moved by up to 0.5. At the same structures, 16 r²SCAN levels differed in VASP by 0.04 eV, and 47 formation energies by 0.08 (root mean squares; 3 and 6% of that gap). From each method's conduction edge, 27 two-electron levels of added O, and of N, F or Cl in an O's place, lay on average 0.60 eV higher in r²SCAN than in the RPA with G₀W₀'s edge, and 0.42 higher in HSE06 (20 and 14% of G₀W₀'s gap). DD-PBE0's and HISS's differed from the RPA's by 2 and 4% of it (root mean squares). No energy or level of this defect in an amorphous film was compared with a measurement, so those and their trends with composition are unchecked. We found no sound measured energy of a peroxide of In, Ga or Zn. In crystals, the enthalpies of making Li₂O₂, SrO₂ and BaO₂ from their metals' oxides and O₂ were compared with measured ones, at 298 K and with r²SCAN's harmonic modes. HSE06's were too high by 0.29 eV for each added O (a root mean square; 49% of their size), which misses our bar of 0.2 eV, DD-PBE0's by 49%, HISS's by 41% and r²SCAN's by 27%. HSE06's changes between metals were off by 17% of the measured changes, within our bar of 50%. HSE06's gap of amorphous InGaZnO₄ is 21% under measured ones, and DD-PBE0's and HISS's are 8 to 9% over."], "members": [{"member": "cell 1, site 138", "note": "Its charges' forms lie up to 4.7 Å apart.", "r²SCAN": 0.42, "HSE06": 0.45, "DD-PBE0": 0.45, "HISS": 0.21}, {"member": "cell 2, site 90", "r²SCAN": 0.3, "HSE06": 0.3, "DD-PBE0": 0.3, "HISS": 0.12, "HSE06, relaxed": 0.28}, {"member": "cell 3, site 86", "note": "One of its forms is shallow in r²SCAN.", "r²SCAN": 0.36, "HSE06": 0.57, "DD-PBE0": 0.58, "HISS": 0.78, "HSE06, relaxed": 0.54}, {"member": "cell 4, site 74", "r²SCAN": 0.0, "HSE06": 0.35, "DD-PBE0": 0.37, "HISS": 0.6}, {"member": "cell 5, site 151", "note": "One of its forms is shallow in r²SCAN.", "r²SCAN": 0.8, "HSE06": 0.97, "DD-PBE0": 0.98, "HISS": 1.13, "HSE06, relaxed": 0.93}, {"member": "cell 6, site 85", "note": "Its charges' forms lie up to 6.2 Å apart. One of its forms is shallow in r²SCAN.", "r²SCAN": 0.38, "HSE06": 0.47, "DD-PBE0": 0.48, "HISS": 0.66}, {"member": "cell 7, site 109", "r²SCAN": -0.05, "HSE06": -0.17, "DD-PBE0": -0.17, "HISS": 0.03}], "agreement": {"margin": 0.05, "all methods": {"on_each_member's_sign": {"agree": 5, "disagree": 0, "too_close_to_tell": 2}, "on_each_pair's_order": {"agree": 15, "disagree": 3, "too_close_to_tell": 3}}, "HSE06 against r²SCAN": {"on_each_member's_sign": {"agree": 5, "disagree": 0, "too_close_to_tell": 2}, "on_each_pair's_order": {"agree": 16, "disagree": 1, "too_close_to_tell": 4}, "mean_difference": 0.104, "mean_absolute_difference_as_percent_of_the_mean_size": 42.0, "mean_absolute_difference_in_changes_between_members_as_percent_of_their_mean_size": 56.8}, "DD-PBE0 against r²SCAN": {"on_each_member's_sign": {"agree": 5, "disagree": 0, "too_close_to_tell": 2}, "on_each_pair's_order": {"agree": 16, "disagree": 2, "too_close_to_tell": 3}, "mean_difference": 0.111, "mean_absolute_difference_as_percent_of_the_mean_size": 44.2, "mean_absolute_difference_in_changes_between_members_as_percent_of_their_mean_size": 59.4}, "HISS against r²SCAN": {"on_each_member's_sign": {"agree": 5, "disagree": 0, "too_close_to_tell": 2}, "on_each_pair's_order": {"agree": 15, "disagree": 3, "too_close_to_tell": 3}, "mean_difference": 0.189, "mean_absolute_difference_as_percent_of_the_mean_size": 90.9, "mean_absolute_difference_in_changes_between_members_as_percent_of_their_mean_size": 111.8}, "HSE06, relaxed against r²SCAN": {"on_each_member's_sign": {"agree": 3, "disagree": 0}, "on_each_pair's_order": {"agree": 3, "disagree": 0}, "mean_difference": 0.0967, "mean_absolute_difference_as_percent_of_the_mean_size": 22.6, "mean_absolute_difference_in_changes_between_members_as_percent_of_their_mean_size": 40.0}}}, {"quantity": "the formation energy at charge 0, in eV", "methods_and_checks": ["Plane-wave PAW DFT in our DFT code, in periodic amorphous cells of about 72 metal atoms that a learned potential quenched and r²SCAN relaxed. r²SCAN found the structures, and the hybrids are single points there. DD-PBE0 has 1/ε∞ of exact exchange, and HISS is a double range-separated hybrid. Each site is an O that was chosen beside its cell's widest void. \"HSE06, relaxed\" is no single point, but has each structure converged again in HSE06. At each charge DFT relaxed starting structures about the site. Where a first round of those gave a form of the wanted sort, with an even number of electrons, a learned potential proposed more. The lowest form of that sort was taken, which needn't be the lowest in the cell. Where hops were searched, it then settled, step by step, into any lower minimum that it reaches with its charge kept, either over less than 0.2 eV or, if that minimum is no hop away, by a way no higher than its lowest hop. The film wasn't annealed about it. The two added O stay bonded: as a molecule at 0, a superoxide at −1 and a peroxide at −2. Unlike other even forms, the molecule was relaxed with spin, as a triplet, and has to keep at least 1.4 of its spin of 2 on its own atoms. Two separate added O may lie lower, and so may the charge −4, as two oxide ions. The first starts lay within about 3.5 Å of the chosen O, and were followed wherever they relaxed to. No dispersion correction was added, which would lower a molecule's energy in the film. Its turning and rattling are treated as harmonic vibrations, which is crude in a wide void. A formation energy has the Fermi level at the same method's conduction edge, counts O from ½O₂ at rest, and has Kumagai and Oba's correction for a charge's images. A level (q/q′) is the Fermi level at which those charges' lowest forms tie. Unless they say otherwise, levels are counted from the same method's conduction edge in the perfect cell, with its atoms at rest, so a positive one is in the band. The valence edge is that cell's highest filled level, and a level under it means that the holes would rather be in the band. Two charges' forms may lie at different places, and what is calculated from both then includes the energy of that move. A site that has no such form, as one that traps nothing, has no value. At 30 sites of ten such defects in three compositions, r²SCAN's search was repeated with up to twice the starts and other random shakes. Of their 55 forms, 51 kept their energy within 0.05 eV. The other four differed by 0.3 to 0.5 eV (20 to 35% of r²SCAN's mean gap), two each way, so a search can miss a lower form. In cells four times as large, relaxed again in r²SCAN at the lower cutoff and with no new search, 55 formation energies moved by 0.13 eV, and 39 levels by 0.12 (root mean squares; both about 9% of that gap). Those of charged added O, of two holes and of two trapped electrons moved by up to 0.5. At the same structures, 16 r²SCAN levels differed in VASP by 0.04 eV, and 47 formation energies by 0.08 (root mean squares; 3 and 6% of that gap). From each method's conduction edge, 27 two-electron levels of added O, and of N, F or Cl in an O's place, lay on average 0.60 eV higher in r²SCAN than in the RPA with G₀W₀'s edge, and 0.42 higher in HSE06 (20 and 14% of G₀W₀'s gap). DD-PBE0's and HISS's differed from the RPA's by 2 and 4% of it (root mean squares). No energy or level of this defect in an amorphous film was compared with a measurement, so those and their trends with composition are unchecked. We found no sound measured energy of a peroxide of In, Ga or Zn. In crystals, the enthalpies of making Li₂O₂, SrO₂ and BaO₂ from their metals' oxides and O₂ were compared with measured ones, at 298 K and with r²SCAN's harmonic modes. HSE06's were too high by 0.29 eV for each added O (a root mean square; 49% of their size), which misses our bar of 0.2 eV, DD-PBE0's by 49%, HISS's by 41% and r²SCAN's by 27%. HSE06's changes between metals were off by 17% of the measured changes, within our bar of 50%. HSE06's gap of amorphous InGaZnO₄ is 21% under measured ones, and DD-PBE0's and HISS's are 8 to 9% over."], "members": [{"member": "cell 1, site 138", "r²SCAN": 0.96, "HSE06": 1.52, "DD-PBE0": 1.5, "HISS": 1.46, "HSE06, relaxed": 1.5}, {"member": "cell 2, site 90", "r²SCAN": 0.57, "HSE06": 1.17, "DD-PBE0": 1.17, "HISS": 1.16, "HSE06, relaxed": 1.11}, {"member": "cell 3, site 86", "r²SCAN": 0.81, "HSE06": 1.39, "DD-PBE0": 1.37, "HISS": 1.28, "HSE06, relaxed": 1.35}, {"member": "cell 4, site 74", "r²SCAN": 0.72, "HSE06": 1.33, "DD-PBE0": 1.32, "HISS": 1.29, "HSE06, relaxed": 1.27}, {"member": "cell 5, site 151", "r²SCAN": 0.31, "HSE06": 0.79, "DD-PBE0": 0.78, "HISS": 0.75, "HSE06, relaxed": 0.78}, {"member": "cell 6, site 85", "r²SCAN": 0.82, "HSE06": 1.3, "DD-PBE0": 1.28, "HISS": 1.21, "HSE06, relaxed": 1.28}, {"member": "cell 7, site 109", "r²SCAN": 0.8, "HSE06": 1.41, "DD-PBE0": 1.4, "HISS": 1.41}], "agreement": {"margin": 0.05, "all methods": {"on_each_member's_sign": {"agree": 7, "disagree": 0}, "on_each_pair's_order": {"agree": 14, "disagree": 1, "too_close_to_tell": 6}}, "HSE06 against r²SCAN": {"on_each_member's_sign": {"agree": 7, "disagree": 0}, "on_each_pair's_order": {"agree": 17, "disagree": 0, "too_close_to_tell": 4}, "mean_difference": 0.56, "mean_absolute_difference_as_percent_of_the_mean_size": 78.6, "mean_absolute_difference_in_changes_between_members_as_percent_of_their_mean_size": 27.2}, "DD-PBE0 against r²SCAN": {"on_each_member's_sign": {"agree": 7, "disagree": 0}, "on_each_pair's_order": {"agree": 16, "disagree": 0, "too_close_to_tell": 5}, "mean_difference": 0.547, "mean_absolute_difference_as_percent_of_the_mean_size": 76.8, "mean_absolute_difference_in_changes_between_members_as_percent_of_their_mean_size": 29.1}, "HISS against r²SCAN": {"on_each_member's_sign": {"agree": 7, "disagree": 0}, "on_each_pair's_order": {"agree": 14, "disagree": 1, "too_close_to_tell": 6}, "mean_difference": 0.51, "mean_absolute_difference_as_percent_of_the_mean_size": 71.5, "mean_absolute_difference_in_changes_between_members_as_percent_of_their_mean_size": 41.7}, "HSE06, relaxed against r²SCAN": {"on_each_member's_sign": {"agree": 6, "disagree": 0}, "on_each_pair's_order": {"agree": 13, "disagree": 0, "too_close_to_tell": 2}, "mean_difference": 0.517, "mean_absolute_difference_as_percent_of_the_mean_size": 74.0, "mean_absolute_difference_in_changes_between_members_as_percent_of_their_mean_size": 16.1}}}, {"quantity": "the formation energy at charge −1, in eV", "methods_and_checks": ["Plane-wave PAW DFT in our DFT code, in periodic amorphous cells of about 72 metal atoms that a learned potential quenched and r²SCAN relaxed. r²SCAN found the structures, and the hybrids are single points there. DD-PBE0 has 1/ε∞ of exact exchange, and HISS is a double range-separated hybrid. Each site is an O that was chosen beside its cell's widest void. \"HSE06, relaxed\" is no single point, but has each structure converged again in HSE06. At each charge DFT relaxed starting structures about the site. Where a first round of those gave a form of the wanted sort, with an even number of electrons, a learned potential proposed more. The lowest form of that sort was taken, which needn't be the lowest in the cell. Where hops were searched, it then settled, step by step, into any lower minimum that it reaches with its charge kept, either over less than 0.2 eV or, if that minimum is no hop away, by a way no higher than its lowest hop. The film wasn't annealed about it. The two added O stay bonded: as a molecule at 0, a superoxide at −1 and a peroxide at −2. Unlike other even forms, the molecule was relaxed with spin, as a triplet, and has to keep at least 1.4 of its spin of 2 on its own atoms. Two separate added O may lie lower, and so may the charge −4, as two oxide ions. The first starts lay within about 3.5 Å of the chosen O, and were followed wherever they relaxed to. No dispersion correction was added, which would lower a molecule's energy in the film. Its turning and rattling are treated as harmonic vibrations, which is crude in a wide void. A formation energy has the Fermi level at the same method's conduction edge, counts O from ½O₂ at rest, and has Kumagai and Oba's correction for a charge's images. A level (q/q′) is the Fermi level at which those charges' lowest forms tie. Unless they say otherwise, levels are counted from the same method's conduction edge in the perfect cell, with its atoms at rest, so a positive one is in the band. The valence edge is that cell's highest filled level, and a level under it means that the holes would rather be in the band. Two charges' forms may lie at different places, and what is calculated from both then includes the energy of that move. A site that has no such form, as one that traps nothing, has no value. At 30 sites of ten such defects in three compositions, r²SCAN's search was repeated with up to twice the starts and other random shakes. Of their 55 forms, 51 kept their energy within 0.05 eV. The other four differed by 0.3 to 0.5 eV (20 to 35% of r²SCAN's mean gap), two each way, so a search can miss a lower form. In cells four times as large, relaxed again in r²SCAN at the lower cutoff and with no new search, 55 formation energies moved by 0.13 eV, and 39 levels by 0.12 (root mean squares; both about 9% of that gap). Those of charged added O, of two holes and of two trapped electrons moved by up to 0.5. At the same structures, 16 r²SCAN levels differed in VASP by 0.04 eV, and 47 formation energies by 0.08 (root mean squares; 3 and 6% of that gap). From each method's conduction edge, 27 two-electron levels of added O, and of N, F or Cl in an O's place, lay on average 0.60 eV higher in r²SCAN than in the RPA with G₀W₀'s edge, and 0.42 higher in HSE06 (20 and 14% of G₀W₀'s gap). DD-PBE0's and HISS's differed from the RPA's by 2 and 4% of it (root mean squares). No energy or level of this defect in an amorphous film was compared with a measurement, so those and their trends with composition are unchecked. We found no sound measured energy of a peroxide of In, Ga or Zn. In crystals, the enthalpies of making Li₂O₂, SrO₂ and BaO₂ from their metals' oxides and O₂ were compared with measured ones, at 298 K and with r²SCAN's harmonic modes. HSE06's were too high by 0.29 eV for each added O (a root mean square; 49% of their size), which misses our bar of 0.2 eV, DD-PBE0's by 49%, HISS's by 41% and r²SCAN's by 27%. HSE06's changes between metals were off by 17% of the measured changes, within our bar of 50%. HSE06's gap of amorphous InGaZnO₄ is 21% under measured ones, and DD-PBE0's and HISS's are 8 to 9% over."], "members": [{"member": "cell 1, site 138", "r²SCAN": 0.48, "HSE06": 0.79, "DD-PBE0": 0.45, "HISS": 0.34, "HSE06, relaxed": 0.75}, {"member": "cell 2, site 90", "r²SCAN": 0.14, "HSE06": 0.48, "DD-PBE0": 0.15, "HISS": 0.07, "HSE06, relaxed": 0.42}, {"member": "cell 3, site 86", "r²SCAN": 0.48, "HSE06": 0.74, "DD-PBE0": 0.39, "HISS": 0.15, "HSE06, relaxed": 0.7}, {"member": "cell 4, site 74", "r²SCAN": 0.38, "HSE06": 0.58, "DD-PBE0": 0.23, "HISS": -0.03, "HSE06, relaxed": 0.53}, {"member": "cell 5, site 151", "r²SCAN": -0.09, "HSE06": 0.11, "DD-PBE0": -0.24, "HISS": -0.47, "HSE06, relaxed": 0.08}, {"member": "cell 6, site 85", "r²SCAN": 0.4, "HSE06": 0.64, "DD-PBE0": 0.29, "HISS": -0.02, "HSE06, relaxed": 0.59}, {"member": "cell 7, site 109", "r²SCAN": 0.4, "HSE06": 0.75, "DD-PBE0": 0.4, "HISS": 0.04, "HSE06, relaxed": 0.64}], "agreement": {"margin": 0.05, "all methods": {"on_each_member's_sign": {"agree": 3, "disagree": 1, "too_close_to_tell": 3}, "on_each_pair's_order": {"agree": 12, "disagree": 2, "too_close_to_tell": 7}}, "HSE06 against r²SCAN": {"on_each_member's_sign": {"agree": 6, "disagree": 1}, "on_each_pair's_order": {"agree": 15, "disagree": 0, "too_close_to_tell": 6}, "mean_difference": 0.271, "mean_absolute_difference_as_percent_of_the_mean_size": 80.2, "mean_absolute_difference_in_changes_between_members_as_percent_of_their_mean_size": 33.2}, "DD-PBE0 against r²SCAN": {"on_each_member's_sign": {"agree": 7, "disagree": 0}, "on_each_pair's_order": {"agree": 15, "disagree": 0, "too_close_to_tell": 6}, "mean_difference": -0.0743, "mean_absolute_difference_as_percent_of_the_mean_size": 22.8, "mean_absolute_difference_in_changes_between_members_as_percent_of_their_mean_size": 35.7}, "HISS against r²SCAN": {"on_each_member's_sign": {"agree": 4, "disagree": 0, "too_close_to_tell": 3}, "on_each_pair's_order": {"agree": 14, "disagree": 2, "too_close_to_tell": 5}, "mean_difference": -0.301, "mean_absolute_difference_as_percent_of_the_mean_size": 89.0, "mean_absolute_difference_in_changes_between_members_as_percent_of_their_mean_size": 68.0}, "HSE06, relaxed against r²SCAN": {"on_each_member's_sign": {"agree": 6, "disagree": 1}, "on_each_pair's_order": {"agree": 17, "disagree": 0, "too_close_to_tell": 4}, "mean_difference": 0.217, "mean_absolute_difference_as_percent_of_the_mean_size": 64.1, "mean_absolute_difference_in_changes_between_members_as_percent_of_their_mean_size": 26.6}}}, {"quantity": "the formation energy at charge −2, in eV", "methods_and_checks": ["Plane-wave PAW DFT in our DFT code, in periodic amorphous cells of about 72 metal atoms that a learned potential quenched and r²SCAN relaxed. r²SCAN found the structures, and the hybrids are single points there. DD-PBE0 has 1/ε∞ of exact exchange, and HISS is a double range-separated hybrid. Each site is an O that was chosen beside its cell's widest void. \"HSE06, relaxed\" is no single point, but has each structure converged again in HSE06. At each charge DFT relaxed starting structures about the site. Where a first round of those gave a form of the wanted sort, with an even number of electrons, a learned potential proposed more. The lowest form of that sort was taken, which needn't be the lowest in the cell. Where hops were searched, it then settled, step by step, into any lower minimum that it reaches with its charge kept, either over less than 0.2 eV or, if that minimum is no hop away, by a way no higher than its lowest hop. The film wasn't annealed about it. The two added O stay bonded: as a molecule at 0, a superoxide at −1 and a peroxide at −2. Unlike other even forms, the molecule was relaxed with spin, as a triplet, and has to keep at least 1.4 of its spin of 2 on its own atoms. Two separate added O may lie lower, and so may the charge −4, as two oxide ions. The first starts lay within about 3.5 Å of the chosen O, and were followed wherever they relaxed to. No dispersion correction was added, which would lower a molecule's energy in the film. Its turning and rattling are treated as harmonic vibrations, which is crude in a wide void. A formation energy has the Fermi level at the same method's conduction edge, counts O from ½O₂ at rest, and has Kumagai and Oba's correction for a charge's images. A level (q/q′) is the Fermi level at which those charges' lowest forms tie. Unless they say otherwise, levels are counted from the same method's conduction edge in the perfect cell, with its atoms at rest, so a positive one is in the band. The valence edge is that cell's highest filled level, and a level under it means that the holes would rather be in the band. Two charges' forms may lie at different places, and what is calculated from both then includes the energy of that move. A site that has no such form, as one that traps nothing, has no value. At 30 sites of ten such defects in three compositions, r²SCAN's search was repeated with up to twice the starts and other random shakes. Of their 55 forms, 51 kept their energy within 0.05 eV. The other four differed by 0.3 to 0.5 eV (20 to 35% of r²SCAN's mean gap), two each way, so a search can miss a lower form. In cells four times as large, relaxed again in r²SCAN at the lower cutoff and with no new search, 55 formation energies moved by 0.13 eV, and 39 levels by 0.12 (root mean squares; both about 9% of that gap). Those of charged added O, of two holes and of two trapped electrons moved by up to 0.5. At the same structures, 16 r²SCAN levels differed in VASP by 0.04 eV, and 47 formation energies by 0.08 (root mean squares; 3 and 6% of that gap). From each method's conduction edge, 27 two-electron levels of added O, and of N, F or Cl in an O's place, lay on average 0.60 eV higher in r²SCAN than in the RPA with G₀W₀'s edge, and 0.42 higher in HSE06 (20 and 14% of G₀W₀'s gap). DD-PBE0's and HISS's differed from the RPA's by 2 and 4% of it (root mean squares). No energy or level of this defect in an amorphous film was compared with a measurement, so those and their trends with composition are unchecked. We found no sound measured energy of a peroxide of In, Ga or Zn. In crystals, the enthalpies of making Li₂O₂, SrO₂ and BaO₂ from their metals' oxides and O₂ were compared with measured ones, at 298 K and with r²SCAN's harmonic modes. HSE06's were too high by 0.29 eV for each added O (a root mean square; 49% of their size), which misses our bar of 0.2 eV, DD-PBE0's by 49%, HISS's by 41% and r²SCAN's by 27%. HSE06's changes between metals were off by 17% of the measured changes, within our bar of 50%. HSE06's gap of amorphous InGaZnO₄ is 21% under measured ones, and DD-PBE0's and HISS's are 8 to 9% over."], "members": [{"member": "cell 1, site 138", "r²SCAN": 0.42, "HSE06": 0.52, "DD-PBE0": -0.16, "HISS": -0.58}, {"member": "cell 2, site 90", "r²SCAN": 0.01, "HSE06": 0.1, "DD-PBE0": -0.58, "HISS": -0.91, "HSE06, relaxed": 0.02}, {"member": "cell 3, site 86", "note": "One of its forms is shallow in r²SCAN.", "r²SCAN": 0.5, "HSE06": 0.66, "DD-PBE0": 0.0, "HISS": -0.2, "HSE06, relaxed": 0.6}, {"member": "cell 4, site 74", "r²SCAN": 0.04, "HSE06": 0.18, "DD-PBE0": -0.49, "HISS": -0.74}, {"member": "cell 5, site 151", "note": "One of its forms is shallow in r²SCAN.", "r²SCAN": 0.31, "HSE06": 0.39, "DD-PBE0": -0.28, "HISS": -0.56, "HSE06, relaxed": 0.3}, {"member": "cell 6, site 85", "note": "One of its forms is shallow in r²SCAN.", "r²SCAN": 0.37, "HSE06": 0.45, "DD-PBE0": -0.23, "HISS": -0.59}, {"member": "cell 7, site 109", "r²SCAN": -0.05, "HSE06": -0.08, "DD-PBE0": -0.76, "HISS": -1.31, "HSE06, relaxed": -0.16}], "agreement": {"margin": 0.05, "all methods": {"on_each_member's_sign": {"agree": 0, "disagree": 6, "too_close_to_tell": 1}, "on_each_pair's_order": {"agree": 17, "disagree": 0, "too_close_to_tell": 4}}, "HSE06 against r²SCAN": {"on_each_member's_sign": {"agree": 4, "disagree": 0, "too_close_to_tell": 3}, "on_each_pair's_order": {"agree": 19, "disagree": 0, "too_close_to_tell": 2}, "mean_difference": 0.0886, "mean_absolute_difference_as_percent_of_the_mean_size": 40.0, "mean_absolute_difference_in_changes_between_members_as_percent_of_their_mean_size": 25.4}, "DD-PBE0 against r²SCAN": {"on_each_member's_sign": {"agree": 0, "disagree": 3, "too_close_to_tell": 4}, "on_each_pair's_order": {"agree": 18, "disagree": 0, "too_close_to_tell": 3}, "mean_difference": -0.586, "mean_absolute_difference_as_percent_of_the_mean_size": 241.2, "mean_absolute_difference_in_changes_between_members_as_percent_of_their_mean_size": 27.9}, "HISS against r²SCAN": {"on_each_member's_sign": {"agree": 0, "disagree": 4, "too_close_to_tell": 3}, "on_each_pair's_order": {"agree": 17, "disagree": 0, "too_close_to_tell": 4}, "mean_difference": -0.927, "mean_absolute_difference_as_percent_of_the_mean_size": 381.8, "mean_absolute_difference_in_changes_between_members_as_percent_of_their_mean_size": 78.9}, "HSE06, relaxed against r²SCAN": {"on_each_member's_sign": {"agree": 2, "disagree": 0, "too_close_to_tell": 2}, "on_each_pair's_order": {"agree": 6, "disagree": 0}, "mean_difference": -0.0025, "mean_absolute_difference_as_percent_of_the_mean_size": 26.4, "mean_absolute_difference_in_changes_between_members_as_percent_of_their_mean_size": 33.3}}}, {"quantity": "the barrier of the lowest hop found at charge 0 (O₂ moves to another place), in eV", "methods_and_checks": ["Plane-wave PAW DFT in our DFT code, in periodic amorphous cells of about 72 metal atoms that a learned potential quenched and r²SCAN relaxed. r²SCAN found the structures, and the hybrids are single points there. DD-PBE0 has 1/ε∞ of exact exchange, and HISS is a double range-separated hybrid. Each site is an O that was chosen beside its cell's widest void. \"HSE06, relaxed\" is no single point, but has each structure converged again in HSE06. At each charge DFT relaxed starting structures about the site. Where a first round of those gave a form of the wanted sort, with an even number of electrons, a learned potential proposed more. The lowest form of that sort was taken, which needn't be the lowest in the cell. Where hops were searched, it then settled, step by step, into any lower minimum that it reaches with its charge kept, either over less than 0.2 eV or, if that minimum is no hop away, by a way no higher than its lowest hop. The film wasn't annealed about it. The two added O stay bonded: as a molecule at 0, a superoxide at −1 and a peroxide at −2. Unlike other even forms, the molecule was relaxed with spin, as a triplet, and has to keep at least 1.4 of its spin of 2 on its own atoms. Two separate added O may lie lower, and so may the charge −4, as two oxide ions. The first starts lay within about 3.5 Å of the chosen O, and were followed wherever they relaxed to. No dispersion correction was added, which would lower a molecule's energy in the film. Its turning and rattling are treated as harmonic vibrations, which is crude in a wide void. A hop moves the defect by over 1.5 Å, or changes which anions are bonded to each other. It keeps its charge all the way, and in r²SCAN has a barrier back of at least 0.15 eV. Ways on which the charge leaves for a band weren't aimed at, and don't count. A hop may only cross the void that it's in, and leaving that can take several times as much, so the lowest doesn't show how mobile it is. It starts beside its cell's widest void, so the barriers to leaving that are probably higher than those between narrower places. Only the triplet's moves to other voids were aimed at, and at most sites only to those in which the molecule has at least 1.6 of its spin. That shuts out narrow voids, and any where it shares its spin with the film's O. A way counts if it keeps 1.4 at every minimum, though it may have less at a saddle. Splitting, or bonding to the film's O as a singlet, may be easier. A hop's barrier is r²SCAN's highest saddle over the start, with no zero-point energy or correction for images. Where it has several, those within 0.1 eV of that one were tested too, and some lower ones, as where its prefactor is large. Its rate adds the waiting time over any of them that lengthens the wait by a quarter or more in some method. An untested one may still be the slowest. A rate is along that one way, and counts no time in any minimum but the start. A hop's end may fall further. A single hop may be undone, so these aren't the activation energies of diffusion. A hop is a site's lowest of its sort in r²SCAN, even where the defect would sooner ionise. A site has no value where none of that sort was converged, and may have none where its search suggests a lower one, so those that have one needn't be typical. Nor has it one in a method in which the hop is shallow, with a filled level at its start or a counted saddle over the conduction edge or within 0.3 eV of it. Of a site's hops that end with the same sort of bonds among anions, only the lowest counts, and none does where a lower way was left unjoined. At 14 sites of seven such defects in two compositions, r²SCAN's search was repeated with about twice the starts and paths. Two, of F and Cl in an O's place, found lower starts and hadn't ended. Of the others' 14 lowest barriers, eight stayed within 0.05 eV, and six fell, by 3 to 23%, so a lower hop is often missed. Converged again in cells four times as large, in r²SCAN at the lower cutoff, 13 barriers moved by 0.06 eV (root mean square; 4% of their mean), and one of them by about 20%. Another, which moves 26 atoms, didn't converge there. At the same structures, 94 r²SCAN barriers, none of them O₂'s, differed in VASP by 0.05 eV (root mean square; 4% of their mean), and the oxide ion's by 9%. Against the RPA at the same structures, 131 barriers of F, Cl, N₂ and the oxide ion differed by 8% in r²SCAN, 4% in HSE06, 5% in DD-PBE0 and 14% in HISS (root mean squares, over their mean of 1.3 eV). These defects' prefactors weren't tested, and nor was the harmonic approximation. We know of no measured barrier or rate that is surely this defect's, so these values are unchecked."], "members": [{"member": "cell 2, site 90", "note": "With electrons at the conduction edge, in some method it may sooner change its charge.", "r²SCAN": 1.27, "HSE06": 1.27, "DD-PBE0": 1.26, "HISS": 1.28, "HSE06, relaxed": 1.28}, {"member": "cell 4, site 74", "note": "With electrons at the conduction edge, in some method it may sooner change its charge.", "r²SCAN": 1.38, "HSE06": 1.63, "DD-PBE0": 1.65, "HISS": 1.9}, {"member": "cell 5, site 151", "note": "With electrons at the conduction edge, in some method it may sooner change its charge.", "r²SCAN": 2.5, "HSE06": 2.72, "DD-PBE0": 2.73, "HISS": 2.88, "HSE06, relaxed": 2.68}], "agreement": {"margin": 0.05, "all methods": {"on_each_member's_sign": {"agree": 3, "disagree": 0}, "on_each_pair's_order": {"agree": 3, "disagree": 0}}, "HSE06 against r²SCAN": {"on_each_member's_sign": {"agree": 3, "disagree": 0}, "on_each_pair's_order": {"agree": 3, "disagree": 0}, "mean_difference": 0.157, "mean_absolute_difference_as_percent_of_the_mean_size": 9.1, "mean_absolute_difference_in_changes_between_members_as_percent_of_their_mean_size": 20.3}, "DD-PBE0 against r²SCAN": {"on_each_member's_sign": {"agree": 3, "disagree": 0}, "on_each_pair's_order": {"agree": 3, "disagree": 0}, "mean_difference": 0.163, "mean_absolute_difference_as_percent_of_the_mean_size": 9.9, "mean_absolute_difference_in_changes_between_members_as_percent_of_their_mean_size": 22.8}, "HISS against r²SCAN": {"on_each_member's_sign": {"agree": 3, "disagree": 0}, "on_each_pair's_order": {"agree": 3, "disagree": 0}, "mean_difference": 0.303, "mean_absolute_difference_as_percent_of_the_mean_size": 17.7, "mean_absolute_difference_in_changes_between_members_as_percent_of_their_mean_size": 41.5}, "HSE06, relaxed against r²SCAN": {"on_each_member's_sign": {"agree": 2, "disagree": 0}, "on_each_pair's_order": {"agree": 1, "disagree": 0}, "mean_difference": 0.095, "mean_absolute_difference_as_percent_of_the_mean_size": 5.0, "mean_absolute_difference_in_changes_between_members_as_percent_of_their_mean_size": 13.8}}}]}